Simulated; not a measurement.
{"formula": "Ag(NH3)2F·2NH3", "space_group": "Pnna", "property": "Bader charges", "method": {"name": "r²SCAN+rVV10, with Bader's analysis of the density", "program": "our DFT code", "known_error": "In our tests on over 100 crystals, our DFT code's and VASP's mean charges of an element differed by 0.01 e in the median, and by about 0.3 e at most, in perchlorates, where our DFT code's match a calculation with all the electrons."}, "notes": ["Sites are numbered by element in the order of the structure's list, and are given only where an element's atoms differ by 0.05 e or more.", "A Bader charge is not an oxidation state: in a salt it's usually smaller, and in an alloy it also counts how the atoms share the space.", "Our own script averages the atoms' charges, and gives any maximum of the density on a bond between two like atoms of a non-metal or metalloid to those atoms.", "The remaining notes are on the crystal's structure and ground state.", "r²SCAN+rVV10 puts Cu's and Ag's filled d levels too high, so such a compound's gap is typically 0.6 to 1.1 eV too narrow, and can close."], "values": {"mean_charges_e": {"Ag": 0.46, "N": -1.2, "H": 0.43, "F": -0.83}, "charges_of_unlike_sites_e": {"H1": 0.43, "H2": 0.46, "H3": 0.46, "H4": 0.36, "H5": 0.47, "H6": 0.42}, "mean_basin_volumes_Å3": {"Ag": 26.8, "N": 17.0, "H": 3.2, "F": 14.8}}, "structure": {"cell": {"a": 6.599, "b": 13.306, "c": 6.802}, "sites": [["Ag", "4a", 0, 0, 0], ["N", "8e", 0.0542, 0.1479, 0.0891], ["N", "8e", 0.1367, 0.6261, 0.0973], ["H", "8e", 0.0067, 0.661, 0.1414], ["H", "8e", 0.0724, 0.6829, 0.643], ["H", "8e", 0.1081, 0.1887, 0.9726], ["H", "8e", 0.103, 0.5526, 0.0741], ["H", "8e", 0.1627, 0.1468, 0.199], ["H", "8e", 0.1782, 0.6567, 0.9659], ["F", "4d", 0.7104, 0.25, 0.25]], "relaxed_in": "r²SCAN+rVV10", "starting_structure": "a calculated one from the Materials Project"}, "ground_state": {"method": "r²SCAN+rVV10", "program": "our DFT code", "energy_above_hull_meV_per_atom": 37, "magnetic_order": "none"}, "run_times": {"this_property": ["Our DFT code, r²SCAN+rVV10 single point with Bader charges (72 atoms, 64 k-points): 23 s on 16 vCPUs (AMD EPYC)."]}}